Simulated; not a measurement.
{"formula": "GeSe", "space_group": "Pnma", "property": "relaxed structure and ground state", "method": {"name": "optB88-vdW", "program": "VASP 6.6.1", "in_general": "The crystal is relaxed with density functional theory in VASP, a plane-wave PAW code, using optB88-vdW, a nonlocal van der Waals functional, with spin. DFT starts from a learned potential's guess (PET-MAD or PET-OMat) where that lies near the starting structure, and from the starting structure too where the guess goes far. A few collinear magnetic orders are tried wherever a moment survives, and the relaxation keeps the starting symmetry unless such an order lowers it. All this is at 0 K, for perfectly ordered crystals, without zero-point energy, spin–orbit coupling or a Hubbard U. VASP gives the energies, forces and stresses, and our own optimiser moves the atoms and the cell, with the stress corrected for the finite cutoff."}, "structure": {"cell": {"a": 11.127, "b": 3.892, "c": 4.503}, "sites": [["Ge", "4c", 0.1246, 0.25, 0.1205], ["Se", "4c", 0.3535, 0.25, 1.0043]], "relaxed_in": "optB88-vdW", "starting_structure": "a measured one from the Crystallography Open Database", "before_relaxation": {"space_group": "Pnma", "cell": {"a": 10.79, "b": 3.82, "c": 4.38}, "sites": [["Ge", "4c", 0.121, 0.25, 0.106], ["Se", "4c", 0.352, 0.25, 0.997]]}}, "values": {"volume_Å3_per_atom": 24.38, "density_g_per_cm3": 5.16, "formation_energy_eV_per_atom": -0.255, "band_gap_eV": 0.84, "least_direct_gap_eV": 1.0, "magnetic_order": "none"}, "measured": ["Measured at an unlisted temperature: a = 10.790 Å, b = 3.820 Å and c = 4.380 Å (Okazaki, Journal of the Physical Society of Japan 13, 1151, 1958; COD 1528768). The relaxed volume is 8.0% larger. In the measured cell, the relaxed fractional coordinates put every atom within 0.08 Å of its measured place."], "notes_on_the_results": {"notes": ["Relaxed GeSe: space group Pnma, 8 atoms in the primitive cell, 24.38 Å³ per atom, 5.16 g/cm³", "Neighbours: Ge has 3 Se (1 at 2.60 and 2 at 2.61 Å) [GeSe₃ trigonal pyramid]. Se has 3 Ge (1 at 2.60 and 2 at 2.61 Å). The shortest Ge–Ge distance is 3.56 Å.", "The strongest bonds, judged by their lengths, form layers, and the shortest contact between those is Ge–Se at 3.46 Å.", "Formation energy: −0.255 eV per atom, from Ge (space group Fd-3m) and trigonal Se (space group P3_121).", "Magnetism: no moments survive from a start with parallel spins.", "Band gap (optB88-vdW): 0.84 eV, indirect, from a point near k = (0, 0, 0.35) to Γ. The least direct gap is 1.00 eV, at Γ. Here k is in the reciprocal axes of the conventional cell."]}, "run_times": {"this_calculation": ["VASP, optB88-vdW single point (8 atoms, 24 k-points, spin-polarised, light settings): 33 s on 16 vCPUs (AMD EPYC).", "The learned potential PET-OMat, finite-difference Hessian to precondition DFT's relaxation, 2 runs (8 atoms): 10 s each on 4 vCPUs (Intel Xeon).", "VASP, optB88-vdW relaxation, 2 runs (8 atoms): 2.2 min (100 k-points, 3 steps) and 3.3 min (60 k-points, 7 steps) on 16 vCPUs (AMD EPYC).", "VASP, optB88-vdW single point with band energies (8 atoms, 100 k-points, bands at 169 k-points): 2.2 min on 16 vCPUs (AMD EPYC).", "Together these used 2.2 vCPU-hours."]}}